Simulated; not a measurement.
{"material": "amorphous Al₅₄Si₂₈Ti₁₈ oxide", "family": "silicate glasses and oxynitrides", "design": {"base": "Al", "second": "Si", "second_percent": 28, "third": "Ti", "third_percent": 18, "fourth": null, "fourth_percent": 0, "nitrogen": 0}, "nominal_atomic_percent": {"Al": 19.78, "O": 63.37, "Si": 10.26, "Ti": 6.59}, "method": "One cell of this glass, which learned potentials quenched from the melt and DFT then relaxed. One cell's values scatter about the glass's. Springs kept the hot anions from pairing. So fast a quench leaves more disorder than a real glass has, and the composition may really crystallise or unmix. VASP then calculated the cells in r²SCAN+rVV10 at one k-point, without spin. A cell counts as relaxed if no force is over 0.15 eV/Å. A learned potential proposes how the ions follow a strain or a field, and directions in which it slides are pinned. That can leave one cell's modulus a fifth too high. The moduli are Voigt's averages, an upper bound. Neighbours are counted within 1.32 times the cation's usual distance to its three nearest anions, and their means are over the cations. The mean bond length averages each kind of bond's median. The formation energy is from the elements' crystals and molecules, whose runs had their own cutoff and k-meshes, with no correction. The electrons' responses are plain r²SCAN's. The spectrum is of independent electrons on a finer mesh, with the empty bands raised by HSE06's shift. Tauc's line is fitted where α is 30,000 to 200,000 per cm, and no gap is given where it ends well below the cells' lowest transitions. The index is at 633 nm, from ε∞ in a finite field, with that spectrum's dispersion.", "check_against_measurements": {"summary": "Against measurements on dense films and bulk glasses of oxides and oxynitrides, this method's mean error, and its root-mean-square error in a change, were: density 1% low and 5% (45 cases); Young's modulus 18% low and 21% (29 cases); index 1% high and 3% (34 cases); dielectric constant κ 3% low and 37% (76 cases); Tauc gap 13% low and 23% (31 cases, and 1 with no value). Over amorphous materials of all sorts, they were 1% high and 2% for 50 bond lengths, and 1% high and 13% for 53 coordination numbers. No formation energy or thermal conductivity was compared.", "properties": {"density": {"bar": "met", "least_change_taken_as_resolved": "12%"}, "Young's modulus": {"bar": "missed, with an error in a change of 21% (23% among films), against a bar of 11% and 64% for predicting no change", "least_change_taken_as_resolved": "26%"}, "refractive index": {"bar": "missed, with an error in a change of 4.1% among films, against a bar of 3.5% and 19% for predicting no change", "least_change_taken_as_resolved": "7%"}, "dielectric constant κ": {"bar": "missed, with an error in a change of 37% (45% among films), against a bar of 15% and 90% for predicting no change", "least_change_taken_as_resolved": "57%"}, "Tauc gap": {"bar": "missed, with an error in a change of 23%, against a bar of 9% and 39% for predicting no change", "least_change_taken_as_resolved": "26%"}, "mean bond length": {"bar": "missed, with an error in a change of 2.7% among films, against a bar of 2% and 22% for predicting no change", "least_change_taken_as_resolved": "4%"}, "mean coordination number": {"bar": "missed, with an error in a change of 13% (15% among films), against a bar of 10% and 69% for predicting no change", "least_change_taken_as_resolved": "17%"}}}, "atoms_in_the_cell": {"Al": 20, "O": 64, "Si": 10, "Ti": 7}, "density_g_per_cm3": 3.026, "youngs_modulus_gpa": 116.898, "mean_coordination": 4.514, "mean_bond_length_angstrom": 1.79, "formation_energy_ev_per_atom": -3.152, "static_dielectric_constant": 8.058, "refractive_index": 1.742, "tauc_gap_ev": 4.906, "bulk_modulus_gpa": 88.528, "shear_modulus_gpa": 45.666, "electronic_dielectric_constant": 2.959, "hse06_gap_between_levels_at_gamma_ev": 4.665, "failures": [], "structure_from_the_learned_potential": {"cubic_cell_side_angstrom": 10.621, "positions_angstrom": {"Al": [[1.274, 6.222, 4.736], [7.131, 3.867, 3.17], [8.784, 10.599, 9.75], [8.106, 6.171, 2.32], [5.446, 6.626, 3.54], [1.351, 1.325, 6.986], [3.71, 7.237, 5.811], [7.391, 6.272, 8.646], [2.022, 0.627, 10.028], [2.693, 1.396, 3.809], [6.732, 7.711, 6.292], [8.58, 5.761, 5.506], [5.067, 10.22, 6.58], [8.135, 10.319, 7.083], [0.434, 9.939, 2.996], [0.293, 8.978, 7.934], [4.258, 4.578, 0.388], [1.993, 3.615, 8.841], [2.147, 9.441, 5.47], [4.15, 3.964, 2.813]], "O": [[1.612, 2.192, 2.662], [3.928, 7.227, 3.034], [2.709, 7.462, 0.812], [0.456, 7.229, 10.415], [7.569, 6.191, 6.852], [4.966, 3.859, 6.277], [8.505, 0.823, 5.746], [2.67, 4.004, 7.297], [5.437, 7.127, 5.213], [7.335, 10.023, 8.822], [3.683, 2.969, 4.074], [1.971, 7.706, 5.451], [1.876, 9.48, 9.723], [0.68, 1.134, 0.368], [9.421, 8.965, 6.747], [1.357, 6.475, 3.008], [3.112, 5.585, 4.996], [5.159, 1.233, 6.04], [5.585, 4.85, 3.264], [7.438, 6.969, 10.44], [7.69, 4.659, 1.477], [7.997, 7.667, 4.943], [6.572, 7.21, 2.227], [8.743, 3.521, 9.342], [4.723, 3.08, 1.349], [9.114, 0.901, 8.203], [4.001, 0.861, 2.734], [9.901, 9.27, 9.36], [6.378, 7.766, 8.184], [5.083, 6.06, 0.412], [10.211, 9.09, 4.212], [7.694, 2.356, 2.309], [3.541, 4.147, 9.535], [3.85, 9.195, 5.851], [0.786, 4.828, 9.137], [2.254, 1.851, 5.59], [0.811, 9.159, 1.515], [7.553, 10.577, 3.331], [3.503, 1.128, 0.074], [5.569, 8.674, 10.553], [0.002, 2.454, 6.789], [8.446, 1.383, 0.163], [0.818, 7.307, 7.898], [10.174, 6.67, 5.325], [5.903, 0.664, 0.975], [10.018, 0.747, 2.607], [9.16, 4.24, 6.276], [6.107, 5.022, 8.767], [0.987, 4.412, 5.131], [9.209, 6.442, 9.059], [10.177, 3.24, 1.342], [6.689, 9.522, 6.323], [6.888, 2.772, 4.637], [4.792, 9.961, 8.3], [9.77, 2.736, 4.212], [1.808, 1.806, 8.646], [7.046, 2.613, 7.282], [8.33, 9.542, 0.644], [9.326, 7.188, 1.71], [1.254, 10.156, 6.915], [8.095, 5.267, 3.862], [1.85, 10.381, 4.012], [4.041, 6.465, 7.4], [3.151, 5.013, 1.78]], "Si": [[0.223, 6.317, 9.009], [5.945, 9.134, 9.01], [0.351, 1.855, 1.764], [5.994, 2.589, 6.027], [10.36, 3.442, 5.498], [6.044, 7.285, 0.619], [2.718, 6.6, 2.194], [1.522, 8.427, 0.297], [9.487, 8.195, 5.262], [4.469, 1.343, 1.304]], "Ti": [[8.576, 3.206, 0.6], [7.54, 0.412, 1.612], [2.925, 3.837, 5.546], [4.553, 4.877, 7.912], [9.148, 7.887, 0.099], [8.417, 1.402, 4.106], [8.779, 2.706, 7.758]]}}, "structure_relaxed_by_dft": {"cubic_cell_side_angstrom": 10.615, "positions_angstrom": {"Al": [[1.27, 6.202, 4.736], [7.129, 3.873, 3.168], [8.777, 10.583, 9.75], [8.103, 6.163, 2.318], [5.436, 6.644, 3.55], [1.358, 1.305, 6.973], [3.692, 7.233, 5.824], [7.366, 6.269, 8.651], [2.073, 0.614, 10.005], [2.698, 1.389, 3.792], [6.717, 7.713, 6.299], [8.569, 5.753, 5.509], [5.049, 10.231, 6.572], [8.118, 10.319, 7.089], [0.415, 9.931, 2.967], [0.269, 8.961, 7.904], [4.272, 4.58, 0.39], [1.987, 3.58, 8.84], [2.133, 9.432, 5.443], [4.157, 3.969, 2.827]], "O": [[1.626, 2.238, 2.676], [3.917, 7.235, 3.035], [2.699, 7.449, 0.807], [0.461, 7.206, 10.374], [7.567, 6.196, 6.86], [4.969, 3.887, 6.279], [8.459, 0.879, 5.79], [2.688, 3.944, 7.303], [5.414, 7.125, 5.23], [7.317, 10.036, 8.825], [3.716, 2.949, 4.081], [1.964, 7.697, 5.433], [1.894, 9.468, 9.711], [0.764, 1.172, 0.367], [9.397, 8.966, 6.729], [1.345, 6.454, 3.004], [3.11, 5.57, 4.995], [5.153, 1.254, 6.045], [5.586, 4.867, 3.279], [7.426, 6.994, 10.431], [7.677, 4.659, 1.471], [7.973, 7.655, 4.935], [6.571, 7.212, 2.235], [8.741, 3.509, 9.339], [4.733, 3.08, 1.359], [9.114, 0.892, 8.211], [3.992, 0.836, 2.707], [9.891, 9.256, 9.344], [6.353, 7.768, 8.183], [5.078, 6.071, 0.422], [10.184, 9.097, 4.196], [7.716, 2.362, 2.333], [3.505, 4.157, 9.553], [3.832, 9.198, 5.851], [0.764, 4.793, 9.084], [2.25, 1.828, 5.569], [0.764, 9.13, 1.484], [7.606, 10.579, 3.357], [3.565, 1.123, 0.035], [5.548, 8.69, 10.558], [0.012, 2.443, 6.801], [8.495, 1.373, 0.19], [0.777, 7.286, 7.857], [10.161, 6.664, 5.311], [5.95, 0.686, 0.983], [10.03, 0.761, 2.567], [9.15, 4.229, 6.274], [6.079, 5.017, 8.777], [0.998, 4.408, 5.165], [9.185, 6.417, 9.072], [10.177, 3.257, 1.326], [6.673, 9.525, 6.327], [6.883, 2.79, 4.646], [4.772, 9.974, 8.291], [9.795, 2.715, 4.218], [1.836, 1.772, 8.621], [7.035, 2.632, 7.303], [8.324, 9.523, 0.643], [9.331, 7.167, 1.702], [1.23, 10.136, 6.886], [8.11, 5.254, 3.858], [1.84, 10.366, 3.977], [3.988, 6.461, 7.42], [3.166, 5.009, 1.787]], "Si": [[0.204, 6.287, 8.976], [5.924, 9.144, 9.011], [0.379, 1.883, 1.755], [5.993, 2.61, 6.041], [10.364, 3.435, 5.513], [6.035, 7.3, 0.629], [2.71, 6.591, 2.193], [1.518, 8.41, 0.278], [9.466, 8.189, 5.241], [4.498, 1.345, 1.293]], "Ti": [[8.571, 3.208, 0.595], [7.583, 0.403, 1.624], [2.95, 3.819, 5.545], [4.517, 4.877, 7.93], [9.156, 7.87, 0.097], [8.404, 1.436, 4.135], [8.778, 2.687, 7.759]]}}, "run_times": ["melt and quench on the learned potential PET-MAD-S 1.6 (with VASP's single points, to correct its pressure), 6 runs (101 atoms): 6,722 to 8,870 s each on 4 vCPUs (AMD EPYC).", "r²SCAN+rVV10 relaxation in VASP, 6 runs (101 atoms): 322 to 899 s each on 16 vCPUs (AMD EPYC, Intel Xeon).", "r²SCAN response to a field in VASP, 4 runs (101 atoms): 637 to 1,458 s each on 16 vCPUs (AMD EPYC, Intel Xeon).", "r²SCAN+rVV10 force constants in VASP, 4 runs (101 atoms): 481 to 877 s each on 16 vCPUs (AMD EPYC, Intel Xeon).", "r²SCAN+rVV10 elastic constants in VASP, 5 runs (101 atoms): 694 to 1,197 s each on 16 vCPUs (AMD EPYC, Intel Xeon).", "HSE06 levels in VASP, 4 runs (101 atoms): 113 to 153 s each on 16 vCPUs (AMD EPYC, Intel Xeon).", "r²SCAN optical spectrum in VASP, 4 runs (101 atoms): 529 to 898 s each on 16 vCPUs (AMD EPYC).", "r²SCAN+rVV10 elastic constants in VASP, with no result: 1,127 s on 16 vCPUs (AMD EPYC)."]}